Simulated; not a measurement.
{"subject": "Segregation of Si to the coincidence interface of Rh(111) with Ti-terminated TiN(111)", "series": ["Guests at the coincidence interface of Rh(111) with Ti-terminated TiN(111), in which the guest changes", "Si at the interfaces of Rh (fcc), in which the other material or the faces that meet changes"], "method": "Plane-wave PAW r²SCAN, at a cutoff of 510 eV, with no spin–orbit coupling, zero-point energy or entropy. The periodic cell has 187 sites and one guest for every 1.00 nm² of the interface, 10.7 Å from its images. Its size is fixed, and its second interface, whose atoms are held, is 13.2 Å away across the Rh. The learned potential PET-MAD proposed forms at the interface from 72 starts. r²SCAN relaxed 8 of those forms, mostly the likeliest to be lowest. The perfect crystal, in a cell of 108 sites, was searched likewise. The starts had the guest both on sites and in holes, and an atom that it replaces goes to the perfect crystal. A guest beside a vacancy wasn't tried, and a large one may lie lower there. Nor was it tried on the sites of the TiN or inside that, where it may lie lower. Relaxations ran to 0.015 eV/Å, looser than the program's default, on 4 k-points with a Gaussian smearing of 0.25 eV. Each energy is a single point on 25 k-points, at a smearing of 0.15 eV, with a search for lower electronic states, extrapolated to no smearing. In those the program solves a few k-points and interpolates to the rest, which isn't its default, and the search's trials take a coarser mesh. The other cells' meshes are about as dense. The other methods are such single points on r²SCAN's lowest structures, scaled to their own volume of Rh: PBEsol (480 eV, lengths × 0.9943) and RPBE (480 eV, lengths × 1.0142). Neighbours are an element's atoms up to 1.25 times as far as its nearest. A segregation energy is a form's energy less that of the guest's lowest form in the perfect crystal, so a negative one means that the interface binds it. Whether the guest would dissolve or precipitate isn't tested.", "known_errors": "In our tests on 6 cases at interfaces, twice the area moved the lowest segregation energy by 0.04 eV on average (8% of the mean size, and at most 0.11 eV), and the change in the work of separation by 0.07 eV on average (8% of the mean size, and at most 0.18 eV). Harder searches on other potentials found a form over 0.05 eV lower, in the bulk or at the interface, in none of 20 random cases, and on the faces in 4 of 20. None of those tests had a compound wire or SiO2. ", "lab_check": "Too few measurements could be compared to pass or fail our segregation energies at interfaces. Against the only one, a loosely measured enthalpy at Al's interface with Al₂O₃, r²SCAN bound the guest too weakly, by 57% of the measured size.", "clean_interface": {"method": "r²SCAN", "surface_cells_of_wire_and_partner": [16, 13], "angle_between_their_shortest_lattice_vectors_deg": 13.9, "wire_strain_percent": 0, "partner_principal_strains_percent": [-0.4, -0.4], "wire_thickness_A": 13.2, "partner_thickness_A": 9.4, "wire_atoms_in_a_full_layer": 16, "wire_atoms_added_at_the_interface": 0, "wires_outer_layers": [{"atoms": 16, "spacing_from_the_partners_first_layer_A": 2.15}], "pairs_across_the_interface": {"Rh-N": {"shortest_A": 3.32}, "Rh-Ti": {"shortest_A": 2.34, "within_3.62_A": {"pairs_per_nm2": 54.0, "mean_A": 2.91}}}, "work_of_separation_J_m2": 5.56, "work_of_parting_one_layer_within_the_wire_J_m2": 3.4, "found_by": "learned potentials' searches over translations and the number of the wire's atoms, with the lowest forms relaxed in r²SCAN. The orientation and termination were chosen, and the interface was kept sharp."}, "in_the_perfect_crystal": [{"form": "in place of Rh", "r²SCAN": {"site_without_the_guest": {"neighbours": "12 Rh at a mean 2.69 Å", "Voronoi_volume_A3": 13.7}, "guest_to_neighbours_A": {"Rh": [2.66, 2.66, 2.66, 2.66, 2.66, 2.66, 2.66, 2.66, 2.66, 2.66, 2.66, 2.66]}, "guest_Voronoi_volume_A3": 13.3, "largest_move_of_the_host_A": 0.03, "guest_Bader_charge_e": 0.66, "guest_Hirshfeld_moment_muB": 0.0}, "PBEsol": {"guest_Hirshfeld_moment_muB": 0.0}, "RPBE": {"guest_Hirshfeld_moment_muB": 0.0}}], "at_the_interface": [{"form": "in place of Rh, 3.3 Å from the plane", "such_places_per_nm2": 3.0, "r²SCAN": {"site_without_the_guest": {"neighbours": "12 Rh at a mean 2.70 Å", "Voronoi_volume_A3": 13.9}, "guest_to_neighbours_A": {"Rh": [2.6, 2.63, 2.64, 2.64, 2.64, 2.64, 2.65, 2.67, 2.69, 2.72, 2.79, 2.84]}, "guest_Voronoi_volume_A3": 13.6, "largest_move_of_the_host_A": 0.05, "guest_Bader_charge_e": 0.59, "guest_Hirshfeld_moment_muB": 0.0, "segregation_energy_eV": 0.03}, "PBEsol": {"guest_Hirshfeld_moment_muB": 0.0}, "RPBE": {"guest_Hirshfeld_moment_muB": 0.0}}, {"form": "in place of Rh, 3.4 Å from the plane", "such_places_per_nm2": 3.0, "r²SCAN": {"site_without_the_guest": {"neighbours": "12 Rh at a mean 2.70 Å", "Voronoi_volume_A3": 13.9}, "guest_to_neighbours_A": {"Rh": [2.55, 2.59, 2.61, 2.61, 2.62, 2.65, 2.67, 2.68, 2.71, 2.75, 2.79, 2.89]}, "guest_Voronoi_volume_A3": 13.5, "largest_move_of_the_host_A": 0.11, "guest_Bader_charge_e": 0.61, "guest_Hirshfeld_moment_muB": 0.0, "segregation_energy_eV": 0.06}}, {"form": "in place of Rh, 3.3 Å from the plane", "such_places_per_nm2": 3.0, "r²SCAN": {"site_without_the_guest": {"neighbours": "12 Rh at a mean 2.71 Å", "Voronoi_volume_A3": 14.0}, "guest_to_neighbours_A": {"Rh": [2.61, 2.63, 2.63, 2.64, 2.64, 2.66, 2.67, 2.69, 2.7, 2.73, 2.8, 2.81]}, "guest_Voronoi_volume_A3": 13.6, "largest_move_of_the_host_A": 0.06, "guest_Bader_charge_e": 0.58, "guest_Hirshfeld_moment_muB": 0.0, "segregation_energy_eV": 0.07}}, {"form": "in place of Rh, 3.4 Å from the plane (the tightest site)", "such_places_per_nm2": 1.0, "r²SCAN": {"site_without_the_guest": {"neighbours": "12 Rh at a mean 2.68 Å", "Voronoi_volume_A3": 13.7}, "guest_to_neighbours_A": {"Rh": [2.56, 2.57, 2.57, 2.67, 2.67, 2.67, 2.68, 2.68, 2.68, 2.72, 2.72, 2.72]}, "guest_Voronoi_volume_A3": 13.3, "largest_move_of_the_host_A": 0.06, "guest_Bader_charge_e": 0.62, "guest_Hirshfeld_moment_muB": 0.0, "segregation_energy_eV": 0.08}}, {"form": "in place of Rh, 3.3 Å from the plane", "such_places_per_nm2": 3.0, "r²SCAN": {"site_without_the_guest": {"neighbours": "12 Rh at a mean 2.70 Å", "Voronoi_volume_A3": 13.9}, "guest_to_neighbours_A": {"Rh": [2.57, 2.61, 2.63, 2.63, 2.65, 2.65, 2.68, 2.68, 2.71, 2.71, 2.74, 2.81]}, "guest_Voronoi_volume_A3": 13.5, "largest_move_of_the_host_A": 0.11, "guest_Bader_charge_e": 0.6, "guest_Hirshfeld_moment_muB": 0.0, "segregation_energy_eV": 0.11}}, {"form": "in place of Rh, 1.2 Å from the plane", "such_places_per_nm2": 3.0, "r²SCAN": {"site_without_the_guest": {"neighbours": "1 Ti at a mean 2.34 Å and 9 Rh at a mean 2.68 Å", "Voronoi_volume_A3": 14.0}, "guest_off_that_site_A": 0.38, "guest_to_neighbours_A": {"Rh": [2.38, 2.42, 2.44, 2.62, 2.65, 2.66, 2.67, 2.68, 2.76], "Ti": [2.59]}, "guest_Voronoi_volume_A3": 13.1, "largest_move_of_the_host_A": 0.15, "guest_Bader_charge_e": 0.46, "guest_Hirshfeld_moment_muB": 0.0, "segregation_energy_eV": 0.19}}, {"form": "in place of Rh, 1.1 Å from the plane (the roomiest site)", "such_places_per_nm2": 3.0, "r²SCAN": {"site_without_the_guest": {"neighbours": "2 Ti at a mean 2.62 Å, 9 Rh at a mean 2.71 Å and 2 N at a mean 3.71 Å", "Voronoi_volume_A3": 14.2}, "guest_off_that_site_A": 0.32, "guest_to_neighbours_A": {"Rh": [2.43, 2.5, 2.52, 2.58, 2.58, 2.64, 2.65, 2.74, 2.92], "Ti": [2.75, 3.02, 3.43]}, "guest_Voronoi_volume_A3": 13.7, "largest_move_of_the_host_A": 0.23, "guest_Bader_charge_e": 0.38, "guest_Hirshfeld_moment_muB": 0.0, "segregation_energy_eV": 0.4}}], "lowest_form": {"segregation_energy_eV": {"r²SCAN": 0.03, "PBEsol": 0.0, "RPBE": 0.02}, "agreement": "In r²SCAN, PBEsol and RPBE the value is within 0.05 eV of zero."}, "cohesion": {"method": "The cell is parted between its two materials by 13 Å of vacuum, with a dipole correction, and relaxed. The change in the work of separation is the guest's energy on the faces less that in its lowest form at the interface (Rice and Wang's measure), so a positive one strengthens it and a negative one embrittles it. This is ideal brittle parting, with no plasticity, and it matters only as far as the guest gathers there. r²SCAN relaxed 4 of the potential's forms on the faces. The two materials stay joined at the cell's second interface.", "lab_check": "This sort missed its lab check, of the sign of a guest's effect on adhesion. With the guest in the lowest form that counted on either face, r²SCAN (in some cases r²SCAN+rVV10) had the right sign in 12 of 13 cases where it lowers a measured adhesion, and in 6 of 11 where it raises one (3 of 11 before we found values on oxides' faces unsound, and stopped counting them). With the guest kept on the wire's face those were 9 of 13 and 9 of 11. Most of the measurements are loose, and a bare face can be far more reactive than a real one.", "doubts": ["Some of these results are doubtful; see the notes after them."], "with_the_guest_on_the_face_of_the_wire": {"form": "in place of Rh, 0.1 Å beneath the outermost plane of the face of Rh", "r²SCAN": {"site_without_the_guest": {"neighbours": "9 Rh at a mean 2.68 Å"}, "guest_to_neighbours_A": {"Rh": [2.52, 2.52, 2.52, 2.66, 2.67, 2.67, 2.67, 2.67, 2.68]}, "largest_move_of_the_host_A": 0.03, "guest_Bader_charge_e": 0.52, "guest_Hirshfeld_moment_muB": 0.01, "change_in_work_function_eV": -0.03, "segregation_energy_eV": -0.61}, "PBEsol": {"guest_Hirshfeld_moment_muB": 0.0}, "RPBE": {"guest_Hirshfeld_moment_muB": 0.0}, "change_in_work_of_separation_eV_per_guest": {"r²SCAN": -0.64, "PBEsol": -0.63, "RPBE": -0.54}}, "with_the_guest_on_the_face_of_the_other_material": {"form": "added, 1.9 Å beyond the outermost plane of the face of TiN", "r²SCAN": {"guest_to_neighbours_A": {"Ti": [2.52, 2.52, 2.52], "N": [3.47, 3.47, 3.47]}, "largest_move_of_the_host_A": 0.02, "guest_Bader_charge_e": -1.17, "guest_Hirshfeld_moment_muB": 0.06, "change_in_work_function_eV": 0.15}, "PBEsol": {"guest_Hirshfeld_moment_muB": 0.01}, "RPBE": {"guest_Hirshfeld_moment_muB": 0.04}}, "notes_on_the_results": {"doubts": ["In r²SCAN, PBEsol and RPBE, on the faces, the cell without the guest is magnetic, and the guest can change its moments.", "The clean Rh parts more easily within itself, so this isn't where the joint would break, and its own atoms may also gain by staying on the other face."]}}, "structure": {"about": "The lowest form at the interface, relaxed in r²SCAN, in Å, from the guest outwards. The interface is normal to z.", "cell": [[10.749, 0.0, 0.0], [-5.375, 9.309, 0.0], [5.375, -3.103, 22.64]], "atoms": "Si 0.00 0.00 0.00; Rh 1.30 0.76 -2.12; Rh 2.63 0.00 0.07; Rh -0.01 -1.55 -2.14; Rh 1.28 2.31 0.05; Rh -1.36 0.75 -2.13; Rh -1.31 -2.29 0.03; Rh -1.36 2.27 0.05; Rh -2.67 -0.02 0.06; Rh 1.35 -2.32 0.03; Rh -1.27 -0.78 2.28; Rh -0.02 1.53 2.34; Rh 1.40 -0.82 2.33; Rh -0.04 3.09 -2.14; Rh 2.68 -1.56 -2.14; Rh -2.71 -1.56 -2.14; Rh 0.07 -3.14 2.21; Rh 2.63 1.61 2.33; Rh -2.75 1.48 2.33; Ti 0.35 -0.10 4.45; Rh 3.95 2.33 0.03; Rh 3.99 0.77 -2.14; Rh 1.32 -0.79 -4.33; Rh -0.03 1.54 -4.34; Rh 2.64 3.09 -2.15; Rh -1.36 -0.77 -4.33; Rh -0.04 4.62 0.07; Rh -2.72 3.07 -2.15; Rh -2.66 -3.02 2.31; Rh 1.32 -3.90 -2.15; Rh -1.37 -3.88 -2.15; Rh 4.01 -2.35 0.07; Rh -4.06 0.75 -2.14; Rh -4.07 2.27 0.03; Rh -1.41 3.80 2.33; Rh 4.01 -0.83 2.36; Rh 1.31 3.94 2.33; Rh -4.08 -0.77 2.36; Rh 2.73 -3.21 2.31; Ti -2.54 -0.84 4.43; Ti -1.64 2.04 4.46; Rh 2.65 1.54 -4.34; Rh 5.33 -0.01 0.07; Rh -0.02 -3.11 -4.33; Rh -2.71 4.60 0.04; Ti 1.21 2.70 4.45; Rh -2.72 1.54 -4.35; Ti -0.52 -2.97 4.45; Ti 2.43 -2.23 4.44; Ti 3.29 0.55 4.45; N -0.87 -1.32 5.63; N -0.03 1.54 5.67; Rh 4.00 -0.79 -4.33; Rh -1.36 3.85 -4.33; Rh 1.32 3.87 -4.33; Rh 5.35 -1.56 -2.13; Rh 2.67 -3.13 -4.32; Rh -2.71 -3.10 -4.32; Rh 4.00 -3.90 -2.13; Rh -4.06 -0.78 -4.33; Rh -4.11 3.80 2.19; N 2.03 -0.58 5.64; Rh -5.50 1.54 2.30; N -2.89 0.82 5.64; Ti -4.53 1.30 4.44; Rh -0.01 -0.01 -6.54; Rh -5.41 3.08 -2.14; Rh 5.39 -3.10 2.35; N 1.19 -3.44 5.59; N 2.87 2.24 5.64; Ti 4.12 3.36 4.45; Ti -1.26 0.34 6.84; Ti 1.70 -5.08 4.45; Rh -1.35 -2.30 -6.50; Rh 1.36 -2.36 -6.51; N -2.08 3.70 5.64; Rh 2.67 -0.03 -6.54; Rh 1.31 2.33 -6.54; Rh -1.38 2.30 -6.54; Rh -4.06 3.86 -4.32; Rh -2.73 -0.01 -6.54; Ti 0.79 -1.79 6.82; Rh 6.71 -2.32 0.07; Rh -5.42 1.53 -4.32; Ti 1.63 1.07 6.84; Rh -5.40 4.65 -0.01; Ti 5.35 -1.56 4.46; N -1.69 -4.23 5.59; N 4.09 -2.74 5.62; N 4.96 0.11 5.62; Rh 5.36 -3.12 -4.33; Ti -0.45 3.21 6.84; Ti -2.10 -2.53 6.83; Ti 4.55 -4.40 4.44; Ti 3.70 -1.07 6.85; Ti -3.32 2.50 6.83; Rh -4.09 2.29 -6.50; Rh 4.03 -2.35 -6.52; Rh -4.05 -2.31 -6.52; Rh 6.68 -3.88 -2.14; Rh -0.01 4.66 -6.54; N -4.95 2.99 5.59; N 0.39 -0.13 8.10; Rh -6.76 3.96 2.19; Ti -0.03 -4.67 6.80; Ti 2.87 -3.93 6.83; Ti 4.54 1.78 6.83; Rh -2.69 4.61 -6.50; Rh -5.42 -0.03 -6.52; N -2.50 -0.86 8.09; N -1.68 2.01 8.10; N -0.44 -3.00 8.07; N 1.21 2.73 8.10; N 2.45 -2.27 8.08; N 3.29 0.60 8.09; Rh -6.76 3.87 -4.32; Rh 0.08 -1.56 -8.78; Rh -1.34 0.75 -8.83; Rh 1.32 0.80 -8.83; N 7.00 -2.06 5.62; Rh 8.02 -4.64 0.03; Rh -2.66 -1.51 -8.80; Rh 2.69 -1.64 -8.79; Rh -0.06 3.07 -8.83; N -4.56 1.30 8.08; Ti 7.39 -3.75 4.45; Ti -0.85 -1.33 9.34; Ti -0.03 1.54 9.37; Ti 5.75 -3.24 6.84; Ti 6.60 -0.38 6.84; Ti 2.05 -0.60 9.34; Rh -5.40 4.65 -6.46; Rh -6.79 2.31 -6.50; Rh -2.76 3.00 -8.78; N 4.11 3.45 8.07; N 6.16 -4.92 5.65; N 1.63 -5.14 8.07; Rh -4.14 0.78 -8.79; Ti -2.92 0.81 9.34; N 5.35 -1.56 8.08; Ti 1.21 -3.47 9.33; Ti 2.87 2.27 9.34; N 4.51 -4.42 8.09; Rh -1.35 5.35 -8.80; Rh -5.40 -1.56 -8.82; Ti 4.10 -2.75 9.32; Ti 4.95 0.11 9.32; N -1.24 0.32 10.57; N 0.82 -1.81 10.53; Rh -5.49 3.12 -8.67; N 1.64 1.10 10.57; Rh -4.04 5.33 -8.67; Ti -4.98 2.98 9.33; N -2.08 -2.54 10.52; Ti -0.90 -1.32 -10.92; Ti -0.03 1.54 -10.94; N -0.48 3.20 10.57; Ti 2.03 -0.57 -10.92; Rh -6.82 0.78 -8.80; N 3.70 -1.06 10.54; Ti -2.88 0.81 -10.92; N -3.35 2.48 10.53; Ti 3.27 -5.62 9.34; Rh -8.09 4.69 -6.51; N -0.03 -4.67 10.50; N 7.41 -3.72 8.08; N 2.84 -3.95 10.52; N 4.54 1.80 10.52; Ti 7.83 -5.39 6.83; Ti -2.07 3.73 -10.92; Ti -3.78 -2.06 -10.93; Ti 0.77 4.38 -10.92; Ti 7.00 -2.05 9.32; Ti 4.11 -2.72 -10.93; Ti 6.16 -4.90 9.34; Rh -6.68 5.48 -8.67; Ti -4.90 2.94 -10.92; Ti -5.78 0.09 -10.93; Rh -8.14 3.18 -8.78; N 5.74 -3.24 10.54; N 6.61 -0.39 10.54; Ti -4.17 5.93 -10.92; Ti -7.86 2.22 -10.92; Ti 9.07 -4.20 9.33; Rh -9.38 5.49 -8.79; Ti -7.13 5.06 -10.92; N 7.83 -5.36 10.53"}, "run_times": ["relaxations with the learned potential PET-MAD, which propose the guest's sites, 3 runs (108 to 187 atoms): 163 to 515 s each on 16 vCPUs (AMD EPYC).", "r²SCAN relaxation, 3 runs (108 to 109 atoms): 135 to 287 s each on 8 vCPUs (AMD EPYC, Intel Xeon).", "r²SCAN single point, with a search for lower electronic states, in the DFT code, 6 runs (108 to 187 atoms): 35 to 129 s each on one H200.", "r²SCAN single point, with a search for lower electronic states, in the DFT code, 7 runs (108 to 187 atoms): 524 to 1,893 s each on 16 vCPUs (AMD EPYC).", "PBEsol stresses of the perfect crystal, for its lattice, in the DFT code (1 atoms): 6 s on 16 vCPUs (AMD EPYC).", "PBEsol single point, with a search for lower electronic states, in the DFT code (108 atoms): 187 s on 16 vCPUs (AMD EPYC).", "PBEsol single point, with a search for lower electronic states, in the DFT code, 2 runs (108 to 188 atoms): 25 to 127 s each on one H100.", "RPBE stresses of the perfect crystal, for its lattice, in the DFT code (1 atoms): 5 s on 16 vCPUs (AMD EPYC).", "RPBE single point, with a search for lower electronic states, in the DFT code (108 atoms): 287 s on 16 vCPUs (AMD EPYC).", "RPBE single point, with a search for lower electronic states, in the DFT code, 5 runs (108 to 187 atoms): 24 to 74 s each on one H200.", "r²SCAN relaxation, 4 runs (187 atoms): 13 to 80 s each on one H200.", "r²SCAN relaxation, 9 runs (187 to 188 atoms): 248 to 545 s each on 16 vCPUs (AMD EPYC, Intel Xeon).", "r²SCAN single point, with a search for lower electronic states, in the DFT code, in which at least one calculation stopped for want of memory (187 atoms): 1,833 s on 16 vCPUs (AMD EPYC).", "PBEsol single point, with a search for lower electronic states, in the DFT code, 5 runs (187 atoms): 52 to 77 s each on one H200.", "r²SCAN relaxation (187 atoms): 62 s on one H100.", "r²SCAN relaxation, in which at least one calculation stopped for want of memory, 3 runs: 904 to 1,146 s each on 16 vCPUs (AMD EPYC, Intel Xeon).", "r²SCAN relaxation, 2 runs (188 atoms): 1,283 to 2,043 s each on 32 vCPUs (Intel Xeon).", "r²SCAN single point, with a search for lower electronic states, in the DFT code (188 atoms): 6,525 s on 32 vCPUs (Intel Xeon).", "RPBE single point, with a search for lower electronic states, in the DFT code, 2 runs (187 to 188 atoms): 60 to 142 s each on one H100."]}